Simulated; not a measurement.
{"formula": "TiTaNb2", "space_group": "P4/mmm", "property": "relaxed structure and formation energy", "method": {"name": "r²SCAN", "program": "dft", "known_error": "On alloys and other crystals with few anions or none in our tests, it missed measured formation enthalpies by 0.05 eV per atom and volumes by 1.5% on average. Its competing phases and elements may have used any of our builds. Put on one zero, their energies agreed within 0.13 meV per atom in nine of ten, but about one magnetic run in fifty ended in another state."}, "notes": ["A learned potential took the relaxation's first steps, and DFT finished it. No distortion of lower symmetry was looked for, except any that an order of spins or orbitals brings, so the crystal may be unstable against one.", "The values with spin–orbit coupling rest on a further run, with no atom moved and the spins started along c. All the others leave it out.", "The hull is built from a list of measured and predicted phases of these elements, in the same method. Most of those were relaxed by a learned potential and then loosely by DFT, which in a few left the potential's cell as it was.", "In our tests the cohesive energies of 22 transition metals missed by 0.4 eV per atom on average, and a compound carries its elements' errors in proportion.", "The states at the Fermi level are averaged over about 0.1 eV.", "The formation energy is relative to ω-Ti (lower in r²SCAN than its usual form), bcc Ta and bcc Nb."], "caution": "Some of these results are doubtful; see the notes after them.", "values": {"formation_energy_eV_per_atom": 0.049, "energy_above_hull_meV_per_atom": 53, "cohesive_energy_eV_per_atom": 6.33, "band_gap_eV": 0.0, "states_at_fermi_level_per_eV_per_atom": 1.61, "unenhanced_sommerfeld_coefficient_mJ_per_K2_per_mol_of_atoms": 3.8, "density_g_per_cm3": 9.68, "volume_Å3_per_atom": 17.79, "magnetic_order": "antiferromagnetic", "kind_of_order_is_decided_in_this_method": false, "net_moment_μB_per_formula_unit": 0.0, "formation_energy_with_spin_orbit_eV_per_atom": 0.048, "band_gap_with_spin_orbit_eV": 0.0, "states_at_fermi_level_with_spin_orbit_per_eV_per_atom": 1.62, "dimensions_of_bonding": 3, "is_polar": false, "nearest_neighbours_Å": {"Ta–Nb": 2.85, "Ti–Nb": 2.85}, "neighbours": {"Ti": "8 Nb at 2.85 Å, 2 Ti at 3.28 Å and 4 Ta at 3.29 Å", "Ta": "8 Nb at 2.85 Å, 2 Ta at 3.28 Å and 4 Ti at 3.29 Å", "Nb": "4 Ti at 2.85 Å, 4 Ta at 2.85 Å and 6 Nb (2 at 3.28 and 4 at 3.29 Å)"}, "lowest_mixture_of_other_formulas": [{"formula": "Ta2Nb3", "space_group": "C2/m", "share_of_atoms": 0.515, "formation_energy_eV_per_atom": -0.005, "structure_is_by_analogy": true}, {"formula": "Ti", "share_of_atoms": 0.25}, {"formula": "Ta3Nb13", "space_group": "Amm2", "share_of_atoms": 0.235, "formation_energy_eV_per_atom": -0.003, "structure_is_from": "Alexandria"}], "energy_above_that_mixture_meV_per_atom": 53}, "structure": {"cell": {"a": 4.658, "c": 3.28}, "sites": [["Ti", "1a", 0, 0, 0], ["Ta", "1c", 0.5, 0.5, 0], ["Nb", "2e", 0, 0.5, 0.5]], "relaxed_in": "r²SCAN", "before_relaxation": {"source": "a calculated one from the Alexandria database", "space_group": "P4/mmm", "cell": {"a": 4.669, "c": 3.285}, "sites": [["Ti", "1a", 0, 0, 0], ["Ta", "1c", 0.5, 0.5, 0], ["Nb", "2e", 0, 0.5, 0.5]]}}, "notes_on_the_results": {"notes": ["Another structure of this formula, one from OQMD in space group F-43m, lies 1 meV per atom above the crystal, which counts as a tie, and has nearly the same volume.", "The magnetic order is undecided, since the runs disagree on how the lowest states rank. DFT often gives a metal weak moments that the real one lacks, so this one's may not be real."]}, "run_times": {"relaxation_and_ground_state": ["The learned potential PET-MAD, first guess at the structure, which DFT may not use (4 atoms): 13 s on 4 vCPUs (AMD EPYC).", "r²SCAN single point, 9 runs: from 6 s (4 atoms, 432 k-points, light settings) to 20 s (8 atoms, 216 k-points, spin-polarised, light settings) on 4 vCPUs (Intel Xeon), summing to 1.8 min.", "r²SCAN single point (8 atoms, 1,372 k-points, spin-polarised): 36 s on 16 vCPUs (Intel Xeon).", "r²SCAN relaxation, 2 runs (4 atoms, 504 k-points, spin-polarised, 6 steps): 27 to 34 s each on 4 vCPUs (Intel Xeon).", "r²SCAN relaxation, 4 runs: from 14 s (4 atoms, 2,744 k-points, 6 steps) to 50 s (8 atoms, 1,372 k-points, spin-polarised, 5 steps) on 16 vCPUs (Intel Xeon), summing to 2.5 min.", "r²SCAN single point with band energies (8 atoms, 1,372 k-points, bands at 157 k-points, spin-polarised): 45 s on 16 vCPUs (Intel Xeon).", "r²SCAN single point with density of states (8 atoms, 245 k-points, 1,960-point k-mesh for the density of states, spin-polarised): 10 s on 16 vCPUs (Intel Xeon).", "r²SCAN+SOC single point with density of states (8 atoms, 245 k-points, 1,960-point k-mesh for the density of states): 74 s on 16 vCPUs (Intel Xeon).", "Together these used 96 vCPU-minutes."]}}